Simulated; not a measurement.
{"formula": "Li2Ca2BiSb", "space_group": "P-6m2", "property": "refractive index and optical absorption", "method": {"name": "r²SCAN with spin–orbit coupling, by independent particles, with the shift that would give HSE06's gap without the coupling, and without excitons, local fields or phonons", "program": "dft", "known_error": "In our tests it missed 15 measured gaps of compounds of Tl, Pb or Bi by 0.4 eV on average, mostly too low, and eight refractive indices were 4% too high."}, "notes": ["Each transition is smeared by 0.1 eV, which limits how well an onset is placed.", "The remaining notes are on the crystal's structure and ground state.", "Without spin–orbit coupling, the gap in r²SCAN+rVV10 of a compound of Pb, Bi or Po can be far wider than the real one, as it is in PbTe and Bi₂Te₃.", "With spin–orbit coupling a gap in r²SCAN+rVV10 is usually too narrow, so it needn't be nearer the real one than the gap without."], "caution": "Some of these results are doubtful; see the notes after them.", "values": {"refractive_index_at_long_wavelengths": 3.14, "electronic_permittivity": 9.83, "refractive_index_at_589_nm": 3.86, "refractive_index_at_589_nm_by_polarisation": {"across c": 3.78, "along c": 4.03}, "birefringence_at_long_wavelengths": 0.235, "birefringence_at_589_nm": 0.247, "abbe_number": null, "onset_of_direct_absorption_at_1_per_μm_eV": 1.35, "onset_above_band_gap_eV": 0.86, "onset_of_direct_absorption_at_10_per_μm_eV": 2.14, "direct_absorption_at_589_nm_per_μm": 9.3, "efficiency_of_an_ideal_solar_cell_0.5_μm_thick_by_direct_absorption_percent": 6.7}, "structure": {"cell": {"a": 4.721, "c": 7.791}, "sites": [["Li", "1a", 0, 0, 0], ["Li", "1d", "1/3", "2/3", 0.5], ["Ca", "2i", "2/3", "1/3", 0.2471], ["Bi", "1b", 0, 0, 0.5], ["Sb", "1c", "1/3", "2/3", 0]], "relaxed_in": "r²SCAN+rVV10", "starting_structure": "a calculated one from the Open Quantum Materials Database"}, "ground_state": {"method": "r²SCAN+rVV10", "program": "dft", "energy_above_hull_meV_per_atom": 30, "magnetic_order": "none"}, "notes_on_the_results": {"notes": ["Every transition is moved up by 0.32 eV, which without the coupling would make the least direct gap 1.55 eV, as in HSE06. The coupling narrows r²SCAN's least direct gap by 0.31 eV, to 0.92 eV, which the shift makes 1.24 eV. It narrows r²SCAN's band gap by 0.30 eV, and the same change turns the 0.79 eV in HSE06 into 0.49 eV.", "Some polarisation reaches 1 per μm at 1.26 eV, and at 1.58 eV all of them do, a spread of 0.33 eV. By axis, it is first reached at 1.58 eV across c and 1.26 eV along c.", "Up to 8 eV, the mean ε₂, smoothed by 0.1 eV, has a peak of 21 at 3.0 eV.", "Light of 589 nm lies above the direct gap, so the index there is the real part of a complex one, which we haven't tested and which can change fast with the wavelength. The mean index rises by 0.5398 from 656 to 486 nm, for an Abbe number of 5.3, which doesn't count, since the crystal absorbs at or near those wavelengths.", "Sunlight (AM1.5G) offers 66.8 mA/cm² above the band gap of 0.49 eV, of which a film 500 nm thick on a mirror, with no reflection at its front, absorbs 34.3 by direct transitions. With only the radiative loss of a perfect absorber with that gap, a film's efficiency would be 6.7%. With so indirect a gap a real film also absorbs with a phonon's help, as silicon does, and could be far more efficient.", "Without the coupling, by the same functional and shift, absorption would reach 1 per μm at 1.59 eV, which is 0.80 eV above its band gap of 0.79 eV; the spread between polarisations would be 0.54 eV; at 589 nm the absorption would be 4.0 per μm and the index 3.82; a film's efficiency would be 11.3%.", "The coupling could be strong enough here to have inverted the bands, which this crystal's symmetry wouldn't show. If it has, this isn't an ordinary insulator's spectrum."]}, "run_times": {"this_property": ["r²SCAN single point, 2 runs (6 atoms): 4 s (75 k-points) and 9 s (320 k-points) on 4 vCPUs (Intel Xeon).", "r²SCAN single point with band energies, 2 runs (6 atoms, 196 k-points): 8 s (bands at 8 k-points) and 13 s (bands at 90 k-points) on 4 vCPUs (Intel Xeon).", "HSE06 single point (6 atoms, 144 k-points): 13 s on 16 vCPUs (Intel Xeon).", "r²SCAN+SOC single point with band energies (6 atoms, 144 k-points, with a search for the band edges over many further k-points): 5 s on 16 vCPUs (AMD EPYC).", "r²SCAN+SOC ground state and band symmetries (6 atoms, 144 k-points): 14 s on 16 vCPUs (Intel Xeon).", "r²SCAN+SOC single point with independent-particle optics (6 atoms, 245 k-points, 30,625-point k-mesh for the optics, 132 bands): 6.7 min on 16 vCPUs (AMD EPYC).", "r²SCAN single point with independent-particle optics (6 atoms, 245 k-points, 30,625-point k-mesh for the optics, 66 bands): 1.8 min on 16 vCPUs (Intel Xeon).", "r²SCAN single point with independent-particle optics (6 atoms, 320 k-points, 66 bands, k·p interpolation between the k-points): 31 s on 4 vCPUs (Intel Xeon).", "Together these used 2.5 vCPU-hours."]}}